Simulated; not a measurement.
{"fragment": "H2O2", "formula": "H2O2", "covered_by": "(EtCp)*, 4 in the cell, or 2.3 a nm²", "abbreviations": {"EtCp": "ethylcyclopentadienyl, C7H9"}, "face": "Mo(110)", "about": "Part of a network of reactions for the thermal atomic layer deposition of Mo on itself. The slab was cut from the crystal at rev-vdW-DF2's lattice (a = 3.149 Å), and is 6.7 Å thick, with its lowest 50% of atoms held. In rev-vdW-DF2's tests of this slab with Cl, CO and an adatom, a finer k-mesh than the energies' moved an energy of adsorption by up to 0.03 eV (1.5%), a wider cell (where the site was the same) by 0.02 eV (0.8%), and more held layers by 0.02 eV (0.9%), where the percentages are of those energies' mean size. ", "method": "Plane-wave PAW DFT in our DFT code. rev-vdW-DF2 made the structures and vibrations, from starts that learned potentials proposed, and r²SCAN+rVV10, optB88-vdW and RPBE are single points on those structures. optB88-vdW is close kin to rev-vdW-DF2, so their agreement shows little. RPBE has no dispersion, so it binds large fragments too weakly, to the slab and to each other. A star marks what is adsorbed. Energies are electronic, with no zero-point energy unless they say so. PET-MAD ran with D3 dispersion. The slab is Mo100, with its lowest 50 atoms held, in a cell of 1.75 nm² by 25 Å, with a dipole correction. Its k-mesh is 2×2 shifted for structures and 3×3 for energies, which are extrapolated from a Gaussian smearing of 0.2 eV. Each energy had a search for lower electronic states. rev-vdW-DF2's also tested for a magnet, and the other methods have spin only where it found one. In a bond or a structure the slab's atoms are marked (s) and the layer's (l), and z is from the slab's highest atom under the layer alone. Atoms count as bonded within 1.22 times the sum of their covalent radii plus 0.1 Å, and hollows of different stacking aren't told apart. Wavenumbers are with the slab held still, so by the reduced mass the stretch of a bond to one of its atoms is too low, by up to about half where that atom is much the lighter. The layer is held still too, so the stretch of a heavy atom's bond to one of its light atoms can be several times too low. The layer's copies are spectators, and whatever the equation names is added to them. Every structure has that same count, which stay whole on the slab but are arranged anew, and its energy is taken against the layer alone, as its own search arranged it, which needn't be the lowest way. What is added can squeeze the spectators into the rest of a small cell, which can cost more than on a wide face at this coverage. Only a metal atom that is added, bare or in a complex, may bond to spectators, and not if one of its ligands is their like. Any other bond to one counts as another species, and so as another step. Whether such a layer would form, or last at a process's temperature, isn't tested here.", "the_layer_alone_in_rev-vdW-DF2": {"copies_by_their_bonds": {"C to 1 Mo; C to 2 Mo (×4)": 3, "C to 1 Mo (×2); C to 2 Mo; C to 3 Mo (×2)": 1}}, "known_errors": ["Against 9 binding energies of H, O and small molecules on Ru, Rh and Ir, derived from measurements, the mean absolute error was 0.33 eV (29% of the mean size) in rev-vdW-DF2, 0.49 (43%) in r²SCAN+rVV10, 0.33 (29%) in optB88-vdW and 0.29 (25%) in RPBE. In rev-vdW-DF2, all of them were too strong. RPBE's error is mostly that of NH₃ and two alkanes, which it binds too weakly or not at all. In rev-vdW-DF2, 7 differences between them of over 0.2 eV (0.61 on average) were 25% off, and 100% had the right sign. So rev-vdW-DF2 missed our pass mark (0.2 eV and 25%, with differences under 50% off and 85% right in sign). Trends between faces are barely tested. No measured case had a halogen, a precursor or a large ligand, or was on Mo or a compound.", "That check is of clean faces. Among spectators only two values were checked, water's binding among O on Ru and CO's barrier to burning among O on Rh (with 0.44 of a layer, against the measured 0.5), and the mean absolute error was 0.18 eV (20% of the mean size) in rev-vdW-DF2, 0.33 (37%) in r²SCAN+rVV10, 0.18 (21%) in optB88-vdW and 0.27 (30%) in RPBE. These are too few for a pass.", "A lower arrangement may exist. A fragment that is no step's reactant has seldom had such a start.", "Of 161 random states and tops on covered faces, a search twice as long from another seed found one lower by over 0.1 eV for 29 (18%), by 1.12 eV at most, and only a higher one for 25. It found one for 1 of the 2 that had none.", "In 14 random cases with no spin in the narrower cells, VASP's r²SCAN+rVV10 gave the saddles' heights over their two ends within 0.008 eV of this program's on average (1.0% of their mean size), and 0.04 eV at worst."], "search": "The learned potential PET-MAD relaxed 73 starts, and then 32 changes to the lowest. Some were set aside, as it broke up (38 starts). Another learned potential relaxed the lowest again. DFT relaxed 4 of the proposed structures.", "reaction": "H2O2(g) → H2O2*", "its_energy_eV": {"covered": {"rev-vdW-DF2": -0.51, "r²SCAN+rVV10": -0.59, "optB88-vdW": -0.58, "RPBE": 0.06, "range": "0.65 eV, 149% of their mean size (0.08 eV without RPBE)", "signs": "differ, but only by RPBE's"}}, "in_rev-vdW-DF2": {"bonded": "no bond to the slab", "bonds_to_the_slab_Å": "none, and the nearest contact is 2.85 Å", "own_bonds_Å": {"O1–H2": 0.98, "O1–O3": 1.47, "O3–H4": 1.01}, "bader_charge_e": -0.13, "bader_charges_e": {"O1": -0.57, "H2": 0.54, "O3": -0.58, "H4": 0.48}, "work_function_eV": {"the_layer_alone": 3.34, "with_it": 3.49}, "wavenumbers_cm-1": "67 86 95 116 129 258 626 823 1292 1332 2985 3575", "to_the_nearest_spectators_Å": ["O3–H(l) 2.34", "O3–H(l) 2.43", "O3–H(l) 2.64"], "structure_Å": "O1 0.00 0.00 3.95; H2 -0.95 0.07 4.19; O3 0.00 -1.27 3.21; H4 0.01 -0.97 2.25; H(l) 2.06 -0.39 2.52; H(l) -2.22 -0.62 2.44; H(l) -1.99 -2.97 2.83"}, "notes": ["On the clean face it relaxed to 2 OH*.", "Some of the clean face's values are from a cell of another width."], "doubts": ["Some of these results are doubtful; see the notes after them."], "notes_on_the_results": {"doubts": ["In rev-vdW-DF2 2 of 4 starts of H2O2* didn't stay as they were. The lowest of those became 2 OH*, 4.45 eV below the given state, which may be short-lived."]}, "run_times": ["a search for a fragment's layers with the learned potential PET-MAD (244 atoms): 8,285 s on 16 vCPUs (AMD EPYC).", "anneals by molecular dynamics, and relaxations with a learned potential, and not DFT (164 atoms): 132 s on one shared H100.", "relaxations with a learned potential, and not DFT, 2 runs (164 to 168 atoms): 2 s each on one shared H100.", "rev-vdW-DF2 relaxation of a slab in our DFT code, 8 runs (164 to 168 atoms): 325 to 2,485 s each on 16 vCPUs (AMD EPYC, Intel Xeon).", "a run of our DFT code that needed more memory, 2 runs (164 to 168 atoms): 347 to 459 s each on 16 vCPUs (AMD EPYC, Intel Xeon).", "rev-vdW-DF2 single point on a slab in our DFT code, with a search for lower electronic states, 2 runs (164 to 168 atoms): 299 to 586 s each on 32 vCPUs (AMD EPYC, Intel Xeon).", "a search for a fragment's poses with the learned potential PET-MAD (104 atoms): 360 s on 16 vCPUs (AMD EPYC).", "a search for a fragment's poses among spectators with the learned potential PET-MAD (168 atoms): 1,161 s on 16 vCPUs (AMD EPYC).", "rev-vdW-DF2 single point on a slab in our DFT code, with a search for lower electronic states, 2 runs (164 atoms): 218 to 1,869 s each on 16 vCPUs (Intel Xeon).", "r²SCAN+rVV10 single point on a slab in our DFT code, with a search for lower electronic states, 2 runs (164 to 168 atoms): 374 to 633 s each on 16 vCPUs (AMD EPYC, Intel Xeon).", "optB88-vdW single point on a slab in our DFT code, with a search for lower electronic states, 2 runs (164 to 168 atoms): 115 to 138 s each on 16 vCPUs (AMD EPYC).", "RPBE single point on a slab in our DFT code, with a search for lower electronic states, 2 runs (164 to 168 atoms): 348 to 356 s each on 16 vCPUs (Intel Xeon).", "rev-vdW-DF2 force constants of an adsorbate by finite differences in our DFT code (168 atoms): 757 s on 16 vCPUs (AMD EPYC)."]}